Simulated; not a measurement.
{"formula": "TiPt12In3", "space_group": "P4/mmm", "property": "orbital make-up of the electronic states", "method": {"name": "r²SCAN, with Löwdin's projections of the states", "program": "our DFT code", "known_error": "In our tests on 61 crystals, our DFT code and VASP agreed within 0.05 eV on a centre and 1 point on a share nine times in ten, but another choice of orbitals often changes a share by 10 to 60% of itself, and typically moves a centre by 0.1 eV, or by 0.3 for an early metal's d and 0.7 for a metal's p."}, "notes": ["Our DFT code projects the states on free atoms' orbitals, made orthogonal by Löwdin's method, and our own script averages over energy, so counts and shares are approximate.", "A shell's centre is the mean energy of the middle 80% of its filled states, over all its element's atoms, and its marks are the means around their 10% and 90% points. Its count includes its share of the bonds, so a formally empty shell has one too.", "Energies are from the Fermi level, and states are counted down to −12 eV, or −17 for Ti 3d, In 5s and In 5p. A shell may have gaps between its marks, so its centre is a mean and needn't be a level. Weight in a distant band can pull a mark far out, and the centre too.", "Densities of states are of both spins, and are converged to about 5%, except beside narrow peaks and in dips. Those at the Fermi level are averaged over about 0.1 eV, so beside a steep edge they take in its tail.", "The rest of the states lies in shells that aren't named, such as most elements' outer s, or in no orbital, as between the atoms. Most metals' empty p shells aren't projected on, so their neighbours' counts and shares take in part of that weight.", "These states are calculated without spin–orbit coupling, which would split In 5p and Pt 5d."], "structure": {"cell": {"a": 3.99, "c": 15.961}, "sites": [["Ti", "1a", 0, 0, 0], ["Pt", "1c", 0.5, 0.5, 0], ["Pt", "1d", 0.5, 0.5, 0.5], ["Pt", "2h", 0.5, 0.5, 0.2456], ["Pt", "4i", 0, 0.5, 0.1174], ["Pt", "4i", 0, 0.5, 0.3735], ["In", "1b", 0, 0, 0.5], ["In", "2g", 0, 0, 0.2485]], "relaxed_in": "r²SCAN", "starting_structure": "a calculated one from the Alexandria database"}, "values": {"filled_shells": {"Ti 3d": {"electrons_per_atom": 2.7, "centre_eV": -2.99, "lower_mark_eV": -6.0, "upper_mark_eV": -0.7}, "Pt 5d": {"electrons_per_atom": 9.0, "centre_eV": -3.3, "lower_mark_eV": -5.7, "upper_mark_eV": -1.0}, "In 5s": {"electrons_per_atom": 1.2, "centre_eV": -6.33, "lower_mark_eV": -9.2, "upper_mark_eV": -0.7}, "In 5p": {"electrons_per_atom": 2.1, "centre_eV": -4.73, "lower_mark_eV": -7.7, "upper_mark_eV": -1.5}}, "states_at_the_fermi_level_per_eV_per_atom": 0.68, "mean_states_per_eV_per_atom_in_ranges_from_the_fermi_level": {"−1.5 to 0 eV": 0.87, "−0.3 to 0 eV": 0.77, "0 to 0.3 eV": 0.47, "0 to 1.5 eV": 0.43}, "shares_at_the_fermi_level_percent": {"Pt 5d": 85, "In 5s": 3, "Ti 3d": 3, "In 5p": 3, "the rest": 7}, "states_at_the_fermi_level_per_eV_per_atom_of_its_element": {"Ti 3d": 0.32, "Pt 5d": 0.77, "In 5s": 0.11, "In 5p": 0.095}}, "ground_state": {"method": "r²SCAN", "program": "our DFT code", "energy_above_hull_meV_per_atom": 0, "magnetic_order": "none"}, "notes_on_the_results": {"notes": ["Within 1.5 eV of the Fermi level the density of states, per eV and atom and averaged over about 0.1 eV, is highest (1.40) at the lower end of that range. Within 1.5 eV of the Fermi level it is lowest (0.073) at +0.70 eV."]}, "run_times": {"this_property": ["Our DFT code, r²SCAN single point with density of states (16 atoms, 243 k-points, 1,445-point k-mesh for the density of states): 50 s on 16 vCPUs (Intel Xeon)."]}}